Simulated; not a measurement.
{"formula": "C11H12NO5P", "space_group": "P2_1", "property": "band gap", "method": {"name": "HSE06, without phonons or spin–orbit coupling, but for the values that name the coupling", "program": "dft", "known_error": "In our tests on crystals of molecules or rare-gas atoms, HSE06's gap was 2 to 4.6 eV narrower than our G₀W₀'s and 3.8 narrower than one measured band gap, though 0.3 above one edge of absorption."}, "notes": ["HSE06's band edges were sought on its k-mesh, at points where the ground state's bands lie at or near their edges, and where its own levels pointed to a narrower gap. So a place that symmetry doesn't fix is usually taken from those bands, and is only rough.", "Coordinates of k are in the reciprocal axes of the conventional cell."], "values": {"band_gap_eV": 4.5, "gap_type": "indirect", "valence_top_at": "near k = (0, 0.25, 0.5)", "conduction_bottom_at": "zone-boundary point k = (0.5, 0, −0.5)", "least_direct_gap_eV": 4.6, "least_direct_gap_at": "zone-boundary point k = (0.5, 0, −0.5)", "band_gap_with_spin_orbit_eV": 4.5}, "structure": {"cell": {"a": 6.138, "b": 10.006, "c": 9.225, "beta": 99.51}, "sites": [["C", "2a", 0.0069, 0, 0.4059], ["C", "2a", 0.0929, 0.1356, 0.3639], ["C", "2a", 0.0992, 0.7118, 0.7226], ["C", "2a", 0.0949, 0.0593, 0.8512], ["C", "2a", 0.127, 0.5945, 0.1845], ["C", "2a", 0.1865, 0.7259, 0.1601], ["C", "2a", 0.1697, 0.2839, 0.9332], ["C", "2a", 0.189, 0.2068, 0.5067], ["C", "2a", 0.1802, 0.9238, 0.8249], ["C", "2a", 0.2458, 0.1563, 0.9113], ["C", "2a", 0.2739, 0.114, 0.2699], ["H", "2a", 0.0762, 0.4464, 0.6906], ["H", "2a", 0.0625, 0.22, 0.576], ["H", "2a", 0.1075, 0.5131, 0.5159], ["H", "2a", 0.1629, 0.66, 0.8255], ["H", "2a", 0.2336, 0.7229, 0.6596], ["H", "2a", 0.2508, 0.5223, 0.2305], ["H", "2a", 0.2093, 0.054, 0.1734], ["H", "2a", 0.2588, 0.3034, 0.4845], ["H", "2a", 0.2841, 0.3607, 0.9818], ["H", "2a", 0.3571, 0.7576, 0.1901], ["H", "2a", 0.3364, 0.2094, 0.2366], ["H", "2a", 0.4189, 0.1311, 0.941], ["P", "2a", 0.4303, 0.9888, 0.5136], ["O", "2a", 0.0225, 0.8424, 0.7567], ["O", "2a", 0.1884, 0.9176, 0.4753], ["O", "2a", 0.3656, 0.1271, 0.5889], ["O", "2a", 0.3724, 0.8913, 0.8575], ["O", "2a", 0.4605, 0.042, 0.3515], ["N", "2a", 0.0427, 0.8194, 0.1021]], "relaxed_in": "r²SCAN+rVV10", "starting_structure": "a measured one from the Crystallography Open Database"}, "ground_state": {"method": "r²SCAN+rVV10", "program": "dft", "energy_above_hull_meV_per_atom": 305, "band_gap_eV": 3.47, "magnetic_order": "none"}, "notes_on_the_results": {"notes": ["Spin–orbit coupling doesn't change the gap in r²SCAN on this structure, and so is taken not to change HSE06's.", "The remaining notes are on the crystal's structure and ground state.", "Its volume ends 9% smaller than in the measured structure from which it began. The calculation leaves out thermal and zero-point expansion."]}, "run_times": {"this_property": ["HSE06 single point with band energies (60 atoms, 12 k-points, bands at 8 k-points): 29 s on 16 vCPUs (AMD EPYC).", "r²SCAN single point, 2 runs (60 atoms): 7 s (20 k-points) and 22 s (72 k-points) on 16 vCPUs (AMD EPYC).", "r²SCAN single point with band energies, 2 runs (60 atoms, 20 k-points): 17 s (bands at 32 k-points) and 25 s (bands at 75 k-points) on 16 vCPUs (AMD EPYC).", "r²SCAN+SOC single point with band energies (60 atoms, 20 k-points, with a search for the band edges over many further k-points): 1.8 min on 16 vCPUs (AMD EPYC).", "Together these used 55 vCPU-minutes.", "Of these, the runs added for a study of the band edges with spin–orbit coupling (methods run: r²SCAN, r²SCAN+SOC) used 47 vCPU-minutes.", "A calculation may also rest on runs that weren't added for it."]}}